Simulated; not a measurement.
{"formula": "Cr2Se3", "space_group": "R-3c", "property": "magnetic ordering temperature, exchange couplings and magnons", "method": {"name": "r²SCAN linear response, with a classical Monte Carlo", "program": "The DFT code and UppASD 6.0.2"}, "notes": ["The spins are turned slightly, with all the electrons free to relax, and the energy is mapped on E = −Σ J e·e over pairs of unit vectors, so a positive J favours parallel spins.", "The magnons are from linear spin-wave theory without anisotropy.", "The Curie–Weiss temperature is much rougher than an ordering temperature, and can have the wrong sign where couplings compete.", "A coupling's neighbours are the number of such pairs that an atom of its first site has, on average.", "With the same couplings, quantum spins S would have mean-field and Curie–Weiss temperatures (S + 1)/S times as large as these classical ones.", "The remaining notes are on the crystal's structure and ground state.", "r²SCAN can choose the wrong magnetic order, or give one to a crystal that really has none."], "caution": "Some of these results are doubtful; see the notes after them.", "values": {"curie_temperature_K": 346, "mean_field_temperature_K": 441, "curie_weiss_temperature_K": 441, "model_keeps_the_order": true, "magnon_bandwidth_meV": 115, "spin_wave_stiffness_meV_Å2": 202, "exchange_stiffness_pJ_per_m": 4.9, "mean_spins_with_what_they_induce_μB": {"Cr": 3.0}, "chief_couplings": [{"pair": "Cr–Cr", "distance_Å": 3.28, "neighbours": 1, "J_meV": 16.3}, {"pair": "Cr–Cr", "distance_Å": 3.7, "neighbours": 3, "J_meV": 10.0}, {"pair": "Cr–Cr", "distance_Å": 4.41, "neighbours": 3, "J_meV": 6.8}, {"pair": "Cr–Cr", "distance_Å": 4.65, "neighbours": 6, "J_meV": 8.2}, {"pair": "Cr–Cr", "distance_Å": 5.28, "neighbours": 1, "J_meV": 1.5}, {"pair": "Cr–Cr", "distance_Å": 8.27, "neighbours": 3, "J_meV": -0.9}, {"pair": "Cr–Cr", "distance_Å": 8.27, "neighbours": 3, "J_meV": -0.3}]}, "measured": ["Measured on Cr2Se3 (phase not stated): Curie temperature 200 K (monolayer, film, approximate, weak ferromagnetism, MBE-grown, XMCD).", "Measured on Cr2Se3 (phase not stated): Curie temperature 200 K (monolayer, film, MBE-grown, weak ferromagnetism, approximate).", "Measured on Cr2Se3 (R-3): Curie-Weiss temperature -158.6 K (from the magnetic susceptibility, on a polycrystal)."], "structure": {"cell": {"a": 6.369, "c": 17.116}, "sites": [["Cr", "12c", 0, 0, 0.1542], ["Se", "18e", 0.3078, 0, 0.25]], "relaxed_in": "r²SCAN", "starting_structure": "a calculated one from the Alexandria database"}, "ground_state": {"method": "r²SCAN", "program": "dft", "energy_above_hull_meV_per_atom": 17, "magnetic_order": "ferromagnetic"}, "notes_on_the_results": {"notes": ["In this calculation it is an insulator, with a gap of 0.22 eV. That is judged on a k-mesh, between whose points so narrow a gap may close.", "All of one atom's couplings add up to: Cr +114 meV. The model fades them out between 7 and 14 Å, and each sum is of the faded ones, though the chief couplings are given whole.", "In the model this order is stable against every small turn, so no spiral, canting or other order lies lower.", "The response is on a k-mesh of 196 points, with a smearing of 0.05 eV. The DFT code warned that this smearing is too wide for a gap on that mesh, so the couplings may be far from those at 0 K.", "For Cr, Mn, Fe and Ni, r²SCAN's couplings are usually too strong (judging by Alaei et al., arXiv:2504.15764). Classical spins order too low, which partly hides that in the temperature.", "The remaining notes are on the crystal's structure and ground state.", "The crystal lies 17 meV per atom above another structure of this formula, a measured one (COD 1527062) in space group R-3.", "Calculated moments can open a gap as narrow as this crystal's in one that is really a metal, as r²SCAN's do in TaSe₂, though a real gap may also be wider."]}, "run_times": {"this_property": ["r²SCAN single point (10 atoms, 108 k-points, spin-polarised, light settings): 8 s on 4 vCPUs (AMD EPYC).", "r²SCAN single point with exchange couplings (10 atoms, 196 k-points, spin-polarised): 2.4 min on 16 vCPUs (Intel Xeon).", "UppASD, classical Heisenberg Monte Carlo temperature scan with the model's ground state and spin waves (4 spins and 480 couplings per cell, supercells of some thousands of spins): 2.5 min on 2 vCPUs (AMD EPYC).", "Together these used 44 vCPU-minutes."]}}